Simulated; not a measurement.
{"formula": "In4AsP3", "space_group": "P-43m", "property": "self-trapping of a carrier as a small polaron", "of": {"carrier": "electron"}, "method": {"name": "r²SCAN+rVV10 supercell at one k-point, searched from several distortions in PBEsol, with the carrier's self-interaction avoided by taking its energy from an orbital of the distorted, neutral cell and its forces from a run with a twentieth of it", "program": "VASP 6.6.1, with our DFT code for the permittivities", "known_error": "In 34 cases in oxides and halides, of which only three were free holes, it agreed with measurement on whether a carrier traps itself."}, "notes": ["A starting distortion around a single atom was calculated for In, and for no other element."], "caution": "The crystal's structure or ground state is in some doubt; see the notes after the results.", "structure": {"cell": {"a": 5.934}, "sites": [["In", "4e", 0.2539, 0.2539, 0.2539], ["As", "1a", 0, 0, 0], ["P", "3c", 0, 0.5, 0.5]], "relaxed_in": "r²SCAN+rVV10", "starting_structure": "an ordered model of a disordered alloy, made by putting other elements into a structure from the Materials Project or the Crystallography Open Database and relaxing it with the learned potential PET-OMat"}, "values": {"trapping_energy_eV": 0.0}, "ground_state": {"method": "r²SCAN+rVV10", "program": "our DFT code", "energy_above_hull_meV_per_atom": 4, "magnetic_order": "none"}, "notes_on_the_results": {"notes": ["The supercell has 48 atoms, and its images lie 10.3 Å apart. In that cell, at one mean-value k-point, away from Γ, VASP relaxed three starting distortions with PBEsol, in which none bound the electron, and then the likeliest of them with r²SCAN+rVV10. In r²SCAN+rVV10, at that k-point, the undistorted cell's lowest empty orbital is 79% on In, 16% on P and 5% on As, counting only what lies within spheres about the atoms, which would miss much of it if it is s-like.", "No self-trapped electron was found. From the likeliest starting structure it spread too far to count as localised in both functionals, even when the forces that it exerts on the atoms were artificially increased. So the trapping energy is given as 0. A large polaron, wider than the cell, isn't ruled out.", "The remaining notes are on the crystal's structure and ground state.", "At its size, the gap in r²SCAN+rVV10 is typically 20 to 40% too narrow, by our tests, and can be under half the real one."]}, "run_times": {"this_property": ["Our DFT code, r²SCAN single point, 2 runs (8 atoms): 5 s (54 k-points) and 9 s (256 k-points) on 4 vCPUs (AMD EPYC).", "Our DFT code, r²SCAN single point with band energies, 2 runs (8 atoms, 108 k-points): 7 s (bands at 3 k-points) and 14 s (bands at 51 k-points) on 4 vCPUs (AMD EPYC).", "Our DFT code, r²SCAN DFPT Γ-point phonons, permittivity and Born charges with their ground state (8 atoms, 108 k-points, 108-point k-mesh for the density and further k-points of its own for the field's response): 34 s on 16 vCPUs (AMD EPYC)."]}}